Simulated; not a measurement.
{"fragment": "CH3CH(CH3)NCH", "formula": "C4H8N", "face": "NiSi(010)", "about": "Part of a network of reactions for the thermal atomic layer deposition of NiSi on itself. The slab was cut from the crystal at rev-vdW-DF2's lattice (a = 5.156, b = 3.364, c = 5.600 Å), and is 6.7 Å thick, with its lowest 40% of atoms held and Ni and Si outermost. In rev-vdW-DF2 its surface energy is 16% above that of the lowest face that was tried, (111), at chemical potentials midway between those of the film's equilibria with its two neighbouring solids. In rev-vdW-DF2's tests of this slab with Cl, CO and an adatom, a finer k-mesh than the energies' moved an energy of adsorption by up to 0.01 eV (0.9%), a wider cell (where the site was the same) by 0.05 eV (3.9%), and more held layers by 0.03 eV (2.3%), where the percentages are of those energies' mean size. Large adsorbates in the wide cell also shift the top atoms sideways, by up to 0.5 Å, which those tests don't cover. ", "method": "Plane-wave PAW DFT. rev-vdW-DF2 made the structures and vibrations, from starts that learned potentials proposed, and r²SCAN+rVV10, optB88-vdW and RPBE are single points on those structures. optB88-vdW is close kin to rev-vdW-DF2, so their agreement shows little, and RPBE has no dispersion, so it binds large fragments too weakly. A star marks what is adsorbed. Each fragment is alone in its cell on a clean face, where a film that grows is crowded and rough. Energies are electronic, with no zero-point energy unless they say so. The slab is Ni40Si40, with its lowest 32 atoms held, in a cell of 1.16 nm² by 25 Å, with a dipole correction. Its k-mesh is 2×2 shifted for structures and 3×3 shifted for energies, which are extrapolated from a Gaussian smearing of 0.2 eV. Each energy had a search for lower electronic states. rev-vdW-DF2's also tested for a magnet, and the other methods have spin only where it found one. Free molecules and solids were relaxed in rev-vdW-DF2 too, in cells and meshes of their own, and each method has one cutoff for them and the slab. Atoms count as bonded within 1.22 times the sum of their covalent radii plus 0.1 Å, and hollows of different stacking aren't told apart. Wavenumbers are with the slab held still, so by the reduced mass the stretch of a bond to one of its atoms is too low, by up to about half where that atom is much the lighter.", "search": "The learned potential PET-MAD relaxed 112 starts, which were made by docking it at random sites. It then tried 96 changes to the lowest. Another learned potential relaxed 144 more starts. DFT relaxed 5 of the proposed structures.", "known_errors": ["Against 9 binding energies of H, O and small molecules on Ru, Rh and Ir, derived from measurements, the mean absolute error was 0.33 eV (29% of the mean size) in rev-vdW-DF2, 0.49 (43%) in r²SCAN+rVV10, 0.33 (29%) in optB88-vdW and 0.29 (25%) in RPBE. In rev-vdW-DF2, all of them were too strong. RPBE's error is mostly that of NH₃ and two alkanes, which it binds too weakly or not at all. In rev-vdW-DF2, 7 differences between them of over 0.2 eV (0.61 on average) were 25% off, and 100% had the right sign. So rev-vdW-DF2 missed our pass mark (0.2 eV and 25%, with differences under 50% off and 85% right in sign). Trends between faces are barely tested. No measured case had a halogen, a precursor or a large ligand, or was on Mo or a compound.", "A random 75 early fragments were searched again, about three times as hard and from another seed. In rev-vdW-DF2 that found a state over 0.1 eV lower (3% of a mean formation energy) in 6 of them, by at most 0.8 eV. The larger ones among them had had about 50 to 65 starts on PET-MAD, where later ones have 112."], "first_starts_that_became_something_else_on_PET-MAD": {"CH3CH(CH3)NC* + H*": 2}, "formation_energy_eV": {"reaction": "4 CH4(g) + NH3(g) → CH3CH(CH3)NCH* + 5.5 H2(g)", "rev-vdW-DF2": 2.33, "r²SCAN+rVV10": 2.59, "optB88-vdW": 2.22, "RPBE": 3.9, "range": "1.68 eV, 61% of their mean size (0.37 eV without RPBE)", "signs": "agree"}, "in_rev-vdW-DF2": {"bonded": "C to 1 Si; N to 1 Si", "bonds_to_the_slab_Å": {"C1–Si(s)": [1.89], "N3–Si(s)": [1.86]}, "own_bonds_Å": {"C1–N3": 1.32, "N3–C4": 1.49, "C4–C6": 1.53, "C4–C10": 1.52}, "bader_charge_e": -0.99, "bader_charges_e": {"C1": -0.07, "N3": -1.39, "C4": 0.31, "C6": 0.03, "C10": 0.02}, "work_function_eV": {"clean": 5.01, "with_it": 4.12}, "largest_move_of_a_slab_atom_Å": 0.17, "poses_and_their_eV_above_it_on_the_structures_mesh": [["C to 1 Si; N to 1 Si", 0.0], ["C to 1 Ni and 1 Si; N to 1 Si", 0.03], ["C to 1 Si; N to 1 Si", 0.04], ["C to 1 Ni and 1 Si; N to 1 Si", 0.1]], "structure_Å": "C1 0.00 0.00 1.60; H2 -0.47 0.26 2.56; N3 0.75 -1.08 1.57; C4 0.96 -1.96 2.76; H5 1.28 -2.93 2.33; C6 2.11 -1.40 3.60; H7 1.84 -0.42 4.01; H8 2.33 -2.08 4.43; H9 3.02 -1.28 2.99; C10 -0.32 -2.18 3.56; H11 -1.14 -2.49 2.90; H12 -0.15 -2.97 4.30; H13 -0.62 -1.27 4.10; Si(s) -0.50 0.93 0.04; Si(s) 1.59 -1.50 -0.03"}, "run_times": ["a search for a fragment's poses with the learned potential PET-MAD (93 atoms): 901 s on 16 vCPUs (AMD EPYC).", "relaxations with a learned potential, and not DFT (93 atoms): 25 s on one shared H100.", "rev-vdW-DF2 relaxation of a slab, 6 runs (80 to 93 atoms): 40 to 616 s each on 16 vCPUs (AMD EPYC, Intel Xeon).", "rev-vdW-DF2 single point on a slab, with a search for lower electronic states, 4 runs (80 to 93 atoms): 38 to 926 s each on 16 vCPUs (Intel Xeon).", "r²SCAN+rVV10 single point on a slab, with a search for lower electronic states, 2 runs (80 to 93 atoms): 474 to 477 s each on 16 vCPUs (Intel Xeon).", "optB88-vdW single point on a slab, with a search for lower electronic states, 2 runs (80 to 93 atoms): 35 to 45 s each on 16 vCPUs (AMD EPYC).", "RPBE single point on a slab, with a search for lower electronic states, 2 runs (80 to 93 atoms): 28 to 38 s each on 16 vCPUs (AMD EPYC).", "rev-vdW-DF2 force constants of an adsorbate by finite differences in the DFT code, 3 runs (93 atoms): 341 to 1,342 s each on 16 vCPUs (AMD EPYC, Intel Xeon)."]}